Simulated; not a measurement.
{"formula": "C4H4AgF4N2NbO", "space_group": "Cmce", "property": "effective masses", "method": {"name": "r²SCAN+rVV10 without spin–orbit coupling or phonons, as the bare bands' conductivity masses, averaged over each edge's carriers at 300 K", "program": "The DFT code and BoltzTraP2 26.3.1"}, "notes": ["A carrier's mass is the harmonic mean over directions.", "The distance to the next band is the least at one k-point, among the states within 0.1 eV of the edge.", "Coordinates of k are in the reciprocal axes of the conventional cell.", "The remaining notes are on the crystal's structure and ground state.", "r²SCAN+rVV10 puts Cu's and Ag's filled d levels too high, so such a compound's gap is typically 0.6 to 1.1 eV too narrow, and can close."], "caution": "Some of these results are doubtful; see the notes after them.", "values": {"electron_mass_mₑ": 1.7, "electron_masses_by_direction_mₑ": {"along a": 0.86, "along b": 2.0, "along c": 13}, "electron_density_of_states_mass_mₑ": 2.3, "effective_density_of_conduction_states_at_300_K_per_cm3": 8.8e+19, "conduction_bottom_at": "zone-boundary point k = (1, 0, 0)", "distance_to_the_next_conduction_band_eV": 0.0, "hole_mass_mₑ": 2.0, "hole_masses_by_direction_mₑ": {"along a": 1.2, "along b": 2.9, "along c": 3.0}, "hole_density_of_states_mass_mₑ": 2.0, "effective_density_of_valence_states_at_300_K_per_cm3": 7.3e+19, "valence_top_at": "zone-boundary point k = (1, 0, 0)", "distance_to_the_next_valence_band_eV": 0.0}, "structure": {"cell": {"a": 14.135, "b": 7.685, "c": 14.794}, "sites": [["Ag", "8f", 0, 0.2295, 0.0267], ["Nb", "8f", 0, 0.038, 0.7434], ["C", "16g", 0.1899, 0.2252, 0.4315], ["C", "16g", 0.2132, 0.2149, 0.0816], ["O", "8f", 0, 0.2326, 0.2191], ["N", "16g", 0.153, 0.2399, 0.013], ["H", "16g", 0.1414, 0.2043, 0.3761], ["H", "16g", 0.184, 0.1856, 0.1476], ["F", "8f", 0, 0.0449, 0.3801], ["F", "8f", 0, 0.0654, 0.8734], ["F", "16g", 0.135, 0.0086, 0.7444]], "relaxed_in": "r²SCAN+rVV10", "starting_structure": "a measured one from the Crystallography Open Database"}, "ground_state": {"method": "r²SCAN+rVV10", "program": "dft", "energy_above_hull_meV_per_atom": 202, "magnetic_order": "none"}, "notes_on_the_results": {"notes": ["The gap of these bands, 1.50 eV, is well under HSE06's with spin–orbit coupling, 2.75, so their edges may be other states than the real ones, or have other shapes."], "on_the_method": {"known_error": "These bands' gap is far from HSE06's, which our tests don't cover, and a light band's mass can then be off by a factor of two or more."}}, "run_times": {"this_property": ["r²SCAN+rVV10 single point with band energies, 5 runs (68 atoms, 18 k-points): from 17 s (bands at 20 k-points) to 2.0 min (bands at 320 k-points) on 16 vCPUs (AMD EPYC), summing to 5.6 min.", "BoltzTraP2, band interpolation and Boltzmann transport (68 atoms, 8 bands, 181 irreducible k-points): 3 s on 4 vCPUs (AMD EPYC).", "Together these used 90 vCPU-minutes."]}}